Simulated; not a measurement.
{"property": "core-level binding energies and their shifts (XPS)", "surface": "bare monoclinic ZrO₂(-111)", "species": "HfI4 (hafnium tetraiodide), adsorbed whole. Its Hf is bonded to 2 O of the surface; 2 of its I are each bonded to 1 Zr of the surface; 1 of its I is bonded to 2 Zr of the surface.", "structure_from": "r²SCAN+rVV10 in our DFT code relaxed it, after a search with a learned potential. It's the lowest structure found in which the adsorbate stays whole, and its reactions, which may lead lower, weren't searched for. In that functional it lies at -3.83 eV from the clean slab and the free adsorbate.", "series": ["Core levels after adsorption of compounds of Hf on bare monoclinic ZrO₂(-111), changing the ligands", "Core levels after adsorption of HfI4 on bare oxides, changing the oxide"], "slab": "The slab was cut from the bulk crystal, with 3 trilayers, of which the lowest is held. Its back is bare and relaxed. Here its cell has 72 O, 36 Zr, Hf and 4 I in all, on 1.33 nm², which makes 0.75 of the added species per nm².", "definition": "A binding energy is the energy that takes one electron out of that atom's core shell, with the other electrons relaxed and the nuclei held, as in the main line of an X-ray photoelectron spectrum (XPS). It counts from the clean face's vacuum level, with the substrate's own lines held where they are on the clean face, as spectra are aligned in practice. A measured spectrum counts from the sample's Fermi level, and so lies several eV lower, so it's the distances between the lines here, the substrate's included, that compare with one. A shift is this line less the other, so that a positive one is a higher binding energy. Its initial-state part is the change in the depth of the shell's Kohn–Sham level without a hole, and its final-state part is the rest, which is negative where the hole is better screened. Satellites, multiplets and vibrations are left out.", "method": "Plane-wave PAW DFT in VASP 6.6.1, in r²SCAN, HSE06 and PBEsol, all on that one structure, with a cutoff of 450 eV, real-space projectors, Gaussian smearing of 0.05 eV, the Γ point, and the Coulomb kernel cut off across the vacuum. The PAW files are O, Zr_sv, Hf_sv_GW and I. Each energy is the difference of two self-consistent total energies, with and without the hole (ΔSCF). The hole is spherical and has no spin, and the rest of the core is frozen. The runs have no spin. The electron leaves the slab. Our own classical correction turns the thin slab, with a hole in every cell, into a thick solid with one hole. It treats the hole as a charge in a layered dielectric (after Komsa and Pasquarello, Phys. Rev. Lett. 110, 095505, 2013), whose permittivity is the slab's own answer to a field in r²SCAN. With a hole the bands' fillings are held, with few or no empty bands, so VASP's warnings of too few bands and of their order are expected. The energy is minimised until a step gains under 3 meV, or for at most 16 steps (twice, if those still gain over 30), in PBEsol from the ground state's orbitals, and then in each other functional from the last one's. That aims at the state which grows out of the ground state, though where the hole pulls an empty level down, electrons can drift into it. Charges are Bader's, from critic2, and count the hole's own. They're only a rough guide to a shift, since a hole makes its atom's basin swell, and the border between two atoms of one element moves easily. So a species' gain of Bader electrons overstates what the hole draws from the slab, most of all where its atom is bonded to the surface. A bond here is a distance within about 0.4 Å of the sum of two covalent radii.", "scale": "The calculation gives only differences, so each functional is made to match one measured line of each element, which no shift depends on: Hf 4f7/2 at 14.2 eV from the Fermi level in hafnium (as given by the X-Ray Data Booklet), with HSE06 made to match r²SCAN on HfCl4 gas instead; I 3d5/2 at 627.56 eV in HI gas (as given by Beach, 1985); Zr 3d5/2 at 178.8 eV from the Fermi level in zirconium (as given by the X-Ray Data Booklet), with HSE06 made to match r²SCAN on ZrCl4 gas instead; O 1s at 539.9 eV in H2O gas (as given by Ozaki et al., 2016). ", "known_errors": "Our lab check was on OH, water and small molecules on oxides, half of them on TiO₂. r²SCAN missed 14 measured shifts between two lines of one element in one sample by 0.30 eV on average, or 11% of their mean size (HSE06 by 0.31 eV and PBEsol by 0.29 eV), and by 1.1 at most, and had the right sign in 14 of the 14 of 0.2 eV or more. It missed 4 distances between lines of unlike elements by 0.34 eV on average, or 0.16% (HSE06 by 0.26 eV and PBEsol by 0.53 eV), and by 0.5 at most. That met our own marks. It had no case like this one, with such a species on this sort of substrate, so these values' errors may be larger. A transition metal's own line in a compound is less sure: r²SCAN missed 6 measured shifts of Ti, Cr, Fe and Co between gases by 0.45 eV on average, or 18% (HSE06 by 0.30 eV). The scale of Hf and Zr is set in a metallic crystal, and carries over to other materials less well. On such scales r²SCAN's binding energies of gases were off from measurements by -0.1 to +0.1 eV for Sn, -1.2 to -0.3 eV for Ti, -1.1 to -0.3 eV for Cr, +0.3 to +0.4 eV for Fe and +0.2 to +0.9 eV for Co (at most 0.3%), and no other element was tested. A distance between such a line and another element's has that error too, and shifts between like compounds should be surer. On the molecules by which we chose the PAW files, r²SCAN's shifts differed on average from those of all-electron PySCF, whose whole core relaxes, by 0.04 eV for Hf (2%; 3 molecules; 0.25 eV in the final-state part alone), 0.05 eV for I (1%; 3 molecules; 0.32 eV in the final-state part alone), 0.05 eV for Zr (2%; 4 molecules; 0.05 eV in the final-state part alone) and 0.03 eV for O (2%; 8 molecules; 0.05 eV in the final-state part alone). In tests on a few insulators and semiconductors, a line moved by 0.03 eV on average and 0.16 at most with the holes twice as far apart, at the same coverage (21 holes, in PBEsol); by 0.03 eV on average and 0.10 at most with a thicker slab (9 holes, in PBEsol); by 0.01 eV on average and 0.08 at most with a finer k-mesh (15 holes, in PBEsol); by 0.03 eV on average and 0.13 at most with a cutoff of 600 eV and exact projectors (9 holes, in r²SCAN). Between our thin slabs of one compound, the distance of the substrate's own lines from each other varies by up to about 0.4 eV (0.7 in SrTiO₃). No shift of a surface species from a free molecule was checked against measurements, and such a one also has the error of the face's vacuum level. The lines are for this coverage, and include the field of the species in the other cells. In three PBEsol tests outside metals, a quarter of the coverage moved a line by 0.14 to 0.37 eV, or 14 to 27% of the species' change to the vacuum level. A line also depends on its structure: bonds 0.02 Å shorter moved one molecule's Hf 4f by 0.22 eV.", "substrate": {"about": "Its own lines are of a hole on one atom near the clean slab's middle, which is only 4 Å under its outermost atoms, moved by their initial-state shifts to the mean of that element's atoms there.", "binding_energy_eV": {"Zr 3d5/2": {"r²SCAN": 186.73, "HSE06": 186.76, "PBEsol": 186.43}, "O 1s": {"r²SCAN": 535.15, "HSE06": 535.18, "PBEsol": 535.34}}, "standard_deviation_of_those_atoms'_levels_in_r²SCAN_eV": {"Zr": 0.09, "O": 0.29}, "electronic_permittivity_in_the_slab's_middle_in_r²SCAN": 4.9, "change_of_the_vacuum_level_from_the_clean_face's_in_r²SCAN_eV": 1.01}, "lines": [{"line": "Hf 4f7/2", "atom": "Hf1", "which_is": "Hf in HfI4, bonded to 4 I, and to 2 O of the surface", "atoms_like_it_with_itself": 1, "bond_lengths_ang": {"I": [2.74, 2.93, 2.95, 3.01], "surface O": [1.97, 2.1]}, "height_over_the_clean_face's_outermost_heavy_atom_ang": 1.4, "binding_energy_eV": {"r²SCAN": 21.66, "HSE06": 21.71, "PBEsol": 21.32}, "shifts": [{"from": "free HfI4's Hf bonded to 4 I", "eV": {"r²SCAN": -1.64, "HSE06": -1.63, "PBEsol": -1.64}, "initial-state_part_in_r²SCAN_eV": -0.78, "final-state_part_in_r²SCAN_eV": -0.86}], "in_r²SCAN": {"bader_charge_without_and_with_the_hole_e": [2.26, 2.12], "species'_gain_of_bader_electrons_with_the_hole": 0.38, "correction_for_the_hole's_images_already_included_eV": 2.62}}, {"line": "I 3d5/2", "atom": "I2", "which_is": "I in HfI4, bonded to Hf, and to 2 Zr of the surface", "atoms_like_it_with_itself": 1, "bond_lengths_ang": {"Hf": [3.01], "surface Zr": [3.24, 3.35]}, "height_over_the_clean_face's_outermost_heavy_atom_ang": 1.6, "binding_energy_eV": {"r²SCAN": 624.45, "HSE06": 624.52, "PBEsol": 624.53}, "shifts": [{"from": "free HfI4's I bonded to Hf", "eV": {"r²SCAN": -1.84, "HSE06": -1.82, "PBEsol": -1.79}, "initial-state_part_in_r²SCAN_eV": -0.63, "final-state_part_in_r²SCAN_eV": -1.21}], "in_r²SCAN": {"bader_charge_without_and_with_the_hole_e": [-0.59, 0.05], "species'_gain_of_bader_electrons_with_the_hole": 0.22, "correction_for_the_hole's_images_already_included_eV": 2.55}}, {"line": "I 3d5/2", "atom": "I3", "which_is": "I in HfI4, bonded to Hf, and to Zr of the surface", "atoms_like_it_with_itself": 1, "bond_lengths_ang": {"Hf": [2.93], "surface Zr": [3.2]}, "height_over_the_clean_face's_outermost_heavy_atom_ang": 2.1, "binding_energy_eV": {"r²SCAN": 623.99, "HSE06": 624.05, "PBEsol": 624.08}, "shifts": [{"from": "free HfI4's I bonded to Hf", "eV": {"r²SCAN": -2.31, "HSE06": -2.29, "PBEsol": -2.24}, "initial-state_part_in_r²SCAN_eV": -1.23, "final-state_part_in_r²SCAN_eV": -1.08}], "in_r²SCAN": {"bader_charge_without_and_with_the_hole_e": [-0.6, 0.07], "species'_gain_of_bader_electrons_with_the_hole": 0.22, "correction_for_the_hole's_images_already_included_eV": 2.61}}, {"line": "I 3d5/2", "atom": "I4", "which_is": "I in HfI4, bonded to Hf, and to Zr of the surface", "atoms_like_it_with_itself": 1, "bond_lengths_ang": {"Hf": [2.95], "surface Zr": [3.06]}, "height_over_the_clean_face's_outermost_heavy_atom_ang": 1.6, "binding_energy_eV": {"r²SCAN": 624.32, "HSE06": 624.38, "PBEsol": 624.39}, "shifts": [{"from": "free HfI4's I bonded to Hf", "eV": {"r²SCAN": -1.98, "HSE06": -1.96, "PBEsol": -1.93}, "initial-state_part_in_r²SCAN_eV": -0.83, "final-state_part_in_r²SCAN_eV": -1.15}], "in_r²SCAN": {"bader_charge_without_and_with_the_hole_e": [-0.58, 0.06], "species'_gain_of_bader_electrons_with_the_hole": 0.21, "correction_for_the_hole's_images_already_included_eV": 2.57}}, {"line": "I 3d5/2", "atom": "I5", "which_is": "I in HfI4, bonded to Hf", "atoms_like_it_with_itself": 1, "bond_lengths_ang": {"Hf": [2.74]}, "height_over_the_clean_face's_outermost_heavy_atom_ang": 3.9, "binding_energy_eV": {"r²SCAN": 623.88, "HSE06": 623.94, "PBEsol": 623.99}, "shifts": [{"from": "free HfI4's I bonded to Hf", "eV": {"r²SCAN": -2.42, "HSE06": -2.41, "PBEsol": -2.33}, "initial-state_part_in_r²SCAN_eV": -1.43, "final-state_part_in_r²SCAN_eV": -0.99}], "in_r²SCAN": {"bader_charge_without_and_with_the_hole_e": [-0.56, 0.12], "species'_gain_of_bader_electrons_with_the_hole": 0.24, "correction_for_the_hole's_images_already_included_eV": 2.79}}, {"line": "Zr 3d5/2", "atom": "Zr6", "which_is": "surface Zr bonded to 6 O, and to I of the species", "atoms_like_it_with_itself": 4, "bond_lengths_ang": {"O": [2.1, 2.11, 2.12, 2.14, 2.15, 2.2], "species I": [3.06]}, "height_over_the_clean_face's_outermost_heavy_atom_ang": -1.4, "binding_energy_eV": {"r²SCAN": 186.52, "HSE06": 186.57, "PBEsol": 186.2}, "shifts": [{"from": "the substrate's own line", "eV": {"r²SCAN": -0.21, "HSE06": -0.2, "PBEsol": -0.22}, "initial-state_part_in_r²SCAN_eV": -0.1, "final-state_part_in_r²SCAN_eV": -0.11}], "in_r²SCAN": {"bader_charge_without_and_with_the_hole_e": [2.59, 2.59], "range_of_the_like_atoms'_initial-state_shifts_from_this_one_eV": [-0.02, 0.26], "correction_for_the_hole's_images_already_included_eV": 2.37}}, {"line": "O 1s", "atom": "O7", "which_is": "surface O bonded to 3 Zr, and to Hf of the species", "atoms_like_it_with_itself": 1, "bond_lengths_ang": {"Zr": [2.12, 2.18, 2.76], "species Hf": [2.1]}, "height_over_the_clean_face's_outermost_heavy_atom_ang": -0.3, "binding_energy_eV": {"r²SCAN": 535.21, "HSE06": 535.26, "PBEsol": 535.38}, "shifts": [{"from": "the substrate's own line", "eV": {"r²SCAN": 0.07, "HSE06": 0.08, "PBEsol": 0.04}, "initial-state_part_in_r²SCAN_eV": 0.12, "final-state_part_in_r²SCAN_eV": -0.05}], "in_r²SCAN": {"bader_charge_without_and_with_the_hole_e": [-1.34, -0.84], "correction_for_the_hole's_images_already_included_eV": 2.45}}, {"line": "O 1s", "atom": "O8", "which_is": "surface O bonded to 2 Zr, and to Hf of the species", "atoms_like_it_with_itself": 1, "bond_lengths_ang": {"Zr": [2.2, 2.22], "species Hf": [1.97]}, "height_over_the_clean_face's_outermost_heavy_atom_ang": 0.1, "binding_energy_eV": {"r²SCAN": 535.27, "HSE06": 535.29, "PBEsol": 535.43}, "shifts": [{"from": "the substrate's own line", "eV": {"r²SCAN": 0.12, "HSE06": 0.11, "PBEsol": 0.09}, "initial-state_part_in_r²SCAN_eV": 0.14, "final-state_part_in_r²SCAN_eV": -0.02}], "in_r²SCAN": {"bader_charge_without_and_with_the_hole_e": [-1.28, -0.8], "correction_for_the_hole's_images_already_included_eV": 2.47}}], "agreement_of_the_functionals": {"shifts_whose_sign_they_agree_on": 6, "shifts_whose_sign_they_disagree_on": 0, "other_shifts_within_0.1_eV_of_zero_in_one_or_more": 2, "their_mean_span": "0.04 eV, or 3% of the shifts' mean size"}, "clean_face's_top_atoms'_binding_energies_in_r²SCAN_eV": ["O bonded to 2 Zr, 0.0 Å deep: 534.21", "Zr bonded to 6 O, 1.4 Å deep: 186.75", "O bonded to 3 Zr, 0.4 Å deep: 534.88", "Zr bonded to 7 O, 1.4 Å deep: 186.50", "O bonded to 4 Zr, 2.1 Å deep: 535.05", "O bonded to 3 Zr, 0.9 Å deep: 534.73", "O bonded to 3 Zr, 2.5 Å deep: 534.99"], "structure": {"about": "In Å, with z along the outward normal. The atoms with lines are numbered, and the rest of the species and the slab's nearest atoms follow.", "cell_ang": [[11.97, 0.0, 0.0], [-4.981, 11.115, 0.0], [0.0, 0.0, 23.0]], "atoms": ["Hf1 0.00 0.00 0.00", "I2 0.18 -3.00 0.14", "I3 2.78 0.62 0.67", "I4 -0.34 2.93 0.22", "I5 -1.20 -0.25 2.45", "Zr6 0.08 3.16 -2.80", "O7 1.09 -0.60 -1.69", "O8 -1.47 0.07 -1.31", "O -1.92 2.52 -2.65", "O -1.07 4.93 -2.61", "O 0.48 1.17 -3.40", "Zr -0.50 -0.82 -3.07", "O 1.29 4.75 -3.57", "O 2.08 2.77 -2.13", "Zr 2.57 0.77 -2.52", "O -0.30 3.11 -4.97", "Zr -3.22 0.96 -2.36", "O -2.26 0.09 -3.89", "O 0.67 -2.58 -3.52", "O 3.70 -1.10 -2.37", "Zr 2.57 -2.88 -2.21", "O -1.77 -2.38 -2.72", "O -4.38 -0.94 -1.95", "O -3.55 6.35 -2.16", "Zr -0.55 -4.21 -2.78", "Zr 0.86 1.28 -5.48", "O 2.59 0.36 -4.56", "Zr -3.09 4.35 -2.63", "Zr 1.01 4.71 -5.72", "Zr 0.18 6.59 -2.90", "Zr 3.20 4.68 -2.34", "O 2.15 2.84 -5.64"]}, "run_times": ["the ground state of a slab in VASP, in PBEsol and then r²SCAN and then HSE06, with its answer to a field (113 atoms): 3,108 s on 16 vCPUs (Intel Xeon).", "a core hole of a slab in VASP, in PBEsol and then r²SCAN and then HSE06, 8 runs (113 atoms): 1,967 to 2,737 s each on 16 vCPUs (AMD EPYC, Intel Xeon)."]}